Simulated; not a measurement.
{"formula": "CuC5N2H5I", "space_group": "P-1", "property": "surface energy and band edges", "of": {"face": "(1 1 0)", "termination": "I, with H at 0.26 Å beneath it as cut"}, "method": {"name": "r²SCAN+rVV10 on a slab, with HSE06 for the band edges that are marked so", "program": "dft", "known_error": "In our tests on ten faces, ionisation energies were on average 0.4 eV off in HSE06 and 0.8 in r²SCAN, and up to 1.1 and 1.7 too low (MgO), and seven faces' affinities 0.3 and 0.4 eV off on average, and up to 0.9 and 1.2; the surface energy is untested."}, "notes": ["The band edges are the crystal's own, and leave out the face's states in the gap.", "Layers, chains or molecules can stay where the learned potential left them, with forces under the limit, so the outer atoms' moves are unsure.", "The cut breaks 2.4 Cu–I (2.78 Å) bonds per nm², for the two new faces together.", "The slab is bare and stoichiometric. A learned potential (PET-OMat) chose its cut and starting positions, from which r²SCAN+rVV10 relaxed it, with its middle held. A reconstruction may have been missed.", "The values leave out spin–orbit coupling.", "The remaining notes are on the crystal's structure and ground state.", "r²SCAN binds monovalent Cu in halides too weakly against divalent Cu and the metal, by 0.3 to 0.5 eV for each Cu atom in our tests against measurement. So it makes the real CuCl, CuBr and CuI unstable, and halides with less Cu too stable.", "r²SCAN+rVV10 puts Cu's and Ag's filled d levels too high, so such a compound's gap is typically 0.6 to 1.1 eV too narrow, and can close."], "structure": {"cell": {"a": 4.14, "b": 7.679, "c": 10.501, "alpha": 88.56, "beta": 87.9, "gamma": 79.14}, "sites": [["Cu", "2i", 0.1881, 0.3786, 0.0613], ["C", "2i", 0.1332, 0.5621, 0.6574], ["C", "2i", 0.133, 0.2782, 0.3353], ["C", "2i", 0.3871, 0.0118, 0.6752], ["C", "2i", 0.455, 0.0465, 0.4393], ["C", "2i", 0.4823, 0.912, 0.783], ["N", "2i", 0.2139, 0.19, 0.4434], ["N", "2i", 0.2814, 0.2345, 0.2202], ["H", "2i", 0.0286, 0.4452, 0.6376], ["H", "2i", 0.1956, 0.1287, 0.6798], ["H", "2i", 0.2609, 0.5363, 0.7469], ["H", "2i", 0.3054, 0.5787, 0.579], ["H", "2i", 0.3652, 0.9472, 0.8752], ["I", "2i", 0.2355, 0.7144, 0.0854]], "relaxed_in": "r²SCAN+rVV10", "starting_structure": "a measured one from the Crystallography Open Database", "slab": {"atoms": 140, "thickness_A": 19.5, "surface_cell": {"a": 8.01, "b": 10.5, "gamma": 89.7}}}, "values": {"surface_energy_J_per_m2": 0.16, "ionisation_energy_eV": 5.02, "electron_affinity_eV": 4.28, "ionisation_energy_hse06_eV": 5.69, "electron_affinity_hse06_eV": 4.08, "gap_at_face_eV": 0.62, "filled_surface_states_above_valence_top_eV": 0.12, "tensile_surface_stress_averaged_over_directions_N_per_m": 0.0, "outer_atoms_move_out_from_slab_middle_A": {"I": 0.15}}, "ground_state": {"method": "r²SCAN+rVV10", "program": "dft", "energy_above_hull_meV_per_atom": 195, "magnetic_order": "none"}, "run_times": {"this_property": ["The learned potential PET-OMat, first guess at the structure, which DFT may not use (28 atoms): 12 s on 4 vCPUs (AMD EPYC).", "The learned potential PET-OMat, screening and relaxations of candidate slabs, 4 runs: from 2.4 min (at most 128 atoms, 1 face) to 17 min (at most 128 atoms, 15 faces) on 16 vCPUs, summing to 30 min.", "r²SCAN+rVV10 relaxation in a fixed cell, 8 runs (cell with vacuum): from 58 s (84 atoms, 12 k-points, 6 steps) to 4.1 min (112 atoms, 6 k-points, 22 steps) on 16 vCPUs (Intel Xeon), summing to 18 min.", "r²SCAN+rVV10 single point, 15 runs: from 12 s (28 atoms, 108 k-points) to 1.7 min (168 atoms, 9 k-points, cell with vacuum) on 16 vCPUs (Intel Xeon), summing to 9.6 min.", "r²SCAN+rVV10 single point with band energies, 6 runs: from 7 s (28 atoms, 48 k-points, bands at 1 k-point) to 2.8 min (168 atoms, 9 k-points, bands at 14 k-points, cell with vacuum) on 16 vCPUs (Intel Xeon), summing to 8.3 min.", "HSE06 single point (28 atoms, 48 k-points): 19 s on 32 vCPUs (AMD EPYC).", "HSE06 single point, 4 runs (cell with vacuum): from 93 s (84 atoms, 4 k-points) to 3.7 min (112 atoms, 4 k-points) on 16 vCPUs (Intel Xeon), summing to 9.9 min.", "Together these used 20 vCPU-hours.", "These runs were for 4 cuts of its faces together."]}}